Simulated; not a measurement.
{"formula": "C8H6Br2O4", "space_group": "P2_1/c", "property": "refractive index and optical absorption", "method": {"name": "r²SCAN+rVV10 by independent particles, moved to HSE06's gap, without excitons, local fields, phonons or spin–orbit coupling", "program": "dft", "known_error": "In our tests on three crystals of molecules or rare-gas atoms the refractive index was 6 to 9% too high, partly because their relaxed cells are denser than the measured ones."}, "notes": ["Local fields, which are strong in a molecule or a molecular ion, would lower the index most along its bonds, and can halve the birefringence, though they hardly changed a carbonate's.", "The onsets rest on HSE06's gap, which is too narrow in such crystals, and leave out excitons, which lower a real edge and so take back much of that error, or reverse it. In our two tests, that gap lay 0.3 and 0.4 eV above the measured edge of absorption.", "Coordinates of k are in the reciprocal axes of the conventional cell."], "caution": "The crystal's structure or ground state is in some doubt; see the notes after the results.", "values": {"refractive_index_at_long_wavelengths": 1.94, "electronic_permittivity": 3.75, "refractive_index_at_589_nm": 2.14, "refractive_index_at_589_nm_by_polarisation": {"at 58° from a": 1.91, "at 27° from c": 2.17, "along b": 2.32}, "birefringence_at_long_wavelengths": 0.205, "birefringence_at_589_nm": 0.409, "abbe_number": null, "onset_of_direct_absorption_at_1_per_μm_eV": 2.28, "onset_above_band_gap_eV": 0.19, "onset_of_direct_absorption_at_10_per_μm_eV": 2.92, "direct_absorption_at_589_nm_per_μm": 0, "efficiency_of_an_ideal_solar_cell_0.5_μm_thick_by_direct_absorption_percent": 13.7}, "structure": {"cell": {"a": 9.421, "b": 5.263, "c": 10.56, "beta": 120.85}, "sites": [["C", "4e", 0.0088, 0.2121, 0.0921], ["C", "4e", 0.1492, 0.5649, 0.4998], ["C", "4e", 0.1524, 0.1268, 0.0879], ["C", "4e", 0.2995, 0.6985, 0.9055], ["H", "4e", 0.2111, 0.7466, 0.7915], ["H", "4e", 0.2795, 0.5064, 0.9308], ["H", "4e", 0.4257, 0.7226, 0.9295], ["O", "4e", 0.0112, 0.1022, 0.6629], ["O", "4e", 0.2869, 0.6207, 0.5024], ["Br", "4e", 0.3507, 0.1969, 0.7097]], "relaxed_in": "r²SCAN+rVV10", "starting_structure": "a measured one from the Crystallography Open Database"}, "ground_state": {"method": "r²SCAN+rVV10", "program": "dft", "energy_above_hull_meV_per_atom": 362, "magnetic_order": "none"}, "notes_on_the_results": {"notes": ["Every transition is moved up by 0.79 eV, which makes the least direct gap 2.19 eV, as in HSE06. The band gap in HSE06 is 2.09 eV, and without phonons nothing is absorbed between the two.", "The transition across r²SCAN+rVV10's least direct gap, at a point near k = (0, 0.16, 0), is weak: its Kane energy 2|p|²/m is 0.01 eV, as a mean over polarisations. No transition at that point up to 3.0 eV higher has a mean Kane energy of 1 eV.", "Some polarisation reaches 1 per μm at 2.20 eV, and at 2.31 eV all of them do, a spread of 0.11 eV. The first polarisation lies at 54° from c and the last at 18° from a, 48° apart.", "Up to 9 eV, the mean ε₂, smoothed by 0.1 eV, has 7 peaks, of which the lowest in energy and the most prominent are 0.75 at 2.4 eV, 4.9 at 3.0 eV, 3.5 at 6.0 eV and 2.4 at 6.9 eV.", "The mean index rises by 0.0599 from 656 to 486 nm, for an Abbe number of 19.0, which doesn't count, since the crystal absorbs at or near those wavelengths.", "Sunlight (AM1.5G) offers 12.7 mA/cm² above the band gap of 2.09 eV, of which a film 500 nm thick on a mirror, with no reflection at its front, absorbs 8.3 by direct transitions. With only the radiative loss of a perfect absorber with that gap, a film's efficiency would be 13.7%.", "The remaining notes are on the crystal's structure and ground state.", "Its volume ends 6% smaller than in the measured structure from which it began. The calculation leaves out thermal and zero-point expansion.", "In our tests on crystals of molecules, so narrow a gap in r²SCAN+rVV10 was typically 25 to 40% narrower than HSE06's, which may itself be too narrow."]}, "run_times": {"this_property": ["HSE06 single point with band energies (40 atoms, 45 k-points, bands at 8 k-points): 21 s on 32 vCPUs (AMD EPYC).", "r²SCAN+rVV10 single point with independent-particle optics (40 atoms, 48 k-points, 180 bands, k·p interpolation between the k-points): 29 s on 16 vCPUs (AMD EPYC).", "r²SCAN+rVV10 single point with independent-particle optics (40 atoms, 48 k-points, 1 k-point for the optics, 49 empty bands): 18 s on 16 vCPUs (AMD EPYC).", "Together these used 24 vCPU-minutes."]}}